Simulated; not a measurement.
{"formula": "Sr2CoScO5", "space_group": "P2_1", "property": "Bader charges", "method": {"name": "r²SCAN+U (U = 2.3 eV on Co), with Bader's analysis of the density", "program": "our DFT code", "known_error": "In our tests on over 100 crystals, our DFT code's and VASP's mean charges of an element differed by 0.01 e in the median, and by about 0.3 e at most, in perchlorates, where our DFT code's match a calculation with all the electrons."}, "notes": ["Sites are numbered by element in the order of the structure's list, and are given only where an element's atoms differ by 0.05 e or more.", "A Bader charge is not an oxidation state: in a salt it's usually smaller, and in an alloy it also counts how the atoms share the space.", "Our own script averages the atoms' charges, and gives any maximum of the density on a bond between two like atoms of a non-metal or metalloid to those atoms.", "The remaining notes are on the crystal's structure and ground state.", "In our tests on oxides, the gap in r²SCAN with a U missed measured ones by 0.5 eV on average, and was about as often too wide as too narrow.", "r²SCAN+U can choose the wrong magnetic order, or give one to a crystal that really has none.", "With a U, an order of the d orbitals can distort a crystal far more than it really does."], "structure": {"cell": {"a": 3.307, "b": 10.455, "c": 7.16, "beta": 103.15}, "sites": [["Sr", "2a", 0.1028, 0, 0.2191], ["Sr", "2a", 0.1411, 0.3681, 0.2814], ["Co", "2a", 0.4456, 0.2327, 0.9212], ["Sc", "2a", 0.218, 0.6587, 0.4202], ["O", "2a", 0.0509, 0.6444, 0.0983], ["O", "2a", 0.2837, 0.0287, 0.5736], ["O", "2a", 0.3148, 0.2898, 0.6422], ["O", "2a", 0.3584, 0.6794, 0.7076], ["O", "2a", 0.4869, 0.8918, 0.991]], "relaxed_in": "r²SCAN+U (U = 2.3 eV on Co)", "starting_structure": "a calculated one from the Alexandria database"}, "values": {"mean_charges_e": {"Sr": 1.59, "Co": 1.56, "Sc": 2.04, "O": -1.35}, "charges_of_unlike_sites_e": {"O1": -1.27, "O2": -1.44, "O3": -1.38, "O4": -1.43, "O5": -1.25}, "mean_basin_volumes_Å3": {"Sr": 15.8, "Co": 9.2, "Sc": 8.6, "O": 14.2}}, "ground_state": {"method": "r²SCAN+U", "program": "our DFT code", "energy_above_hull_meV_per_atom": 76, "magnetic_order": "antiferromagnetic"}, "notes_on_the_results": {"notes": ["The remaining notes are on the crystal's structure and ground state.", "The crystal's relaxation began in space group Cmc2_1 with 18 atoms in the primitive cell, and didn't keep that symmetry."]}, "run_times": {"this_property": ["Our DFT code, r²SCAN+U single point with Bader charges (36 atoms, 90 k-points, spin-polarised): 1.9 min on 16 vCPUs (AMD EPYC)."]}}